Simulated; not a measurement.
{"material": "amorphous SiO₂/largely crystalline HfO₂ with an oxide layer of 75% Pa and 25% Nb", "family": "dipole layers between amorphous silica and largely crystalline hafnia", "design": {"dopant": "Nb", "codopant": "Pa", "share": 75}, "added_cations_1e14_per_cm2": {"Nb": 1.81, "Pa": 5.44}, "method": "Learned potentials made this structure. NEP89 quenched the two films, and PET-MAD relaxed them, and then, with every mass set to 25 u, melted the middle of the stack at 5000 K, held it at 3200 K for 4.5 ps, cooled it to 1400 K in 9 ps and then to 100 K, and relaxed it. r²SCAN at 500 eV (PAW, Γ point, dipole correction) then relaxed it for up to 12 steps, towards 0.12 eV/Å. Atoms tagged 0 stayed where the potentials put them, and those tagged 2 moved as one body. The undoped stacks' and crystalline oxides' values were calculated beforehand in the DFT code, with the same PAW files. A threshold shift is the vacuum step of a blank, which is the same stack with a layer of HfO₂, less this stack's.", "check_against_measurements": "This method missed its check: for six elements, differences between mean shifts were 0.32 V off, where 0.25 was allowed and predicting no change gives 0.44. That supports a large change's direction, and not its size. The other quantities are unchecked. No measured shift was compared for Nb. No measured shift was compared for Pa.", "limits": "There is no silicon channel, gate metal or fixed charge, and the layer was put at the interface by hand. The potentials have no explicit long-range electrostatics. PET-MAD's energies favour large dipoles more than r²SCAN's do, so it probably exaggerates differences between layers. The slab's free faces can set its gap. The melt's height is fixed by an assumed volume for each oxide, which the added thickness mostly repeats.", "note": "This is one small glass. Its step scatters from glass to glass by 0.6 to 1.2 V, depending on the layer, so only the mean of many is a prediction. A state's shares are as the DFT code divides it among the atoms, and another division would give other shares.", "zero_of_the_shifts": "The blank only adds HfO₂ to HfO₂, which should shift nothing, yet its vacuum step lies 0.26 ± 0.05 V from that of the stack with no layer, for an unknown cause. So the zero of these shifts is unsure by about that much, and those from the blank were mostly more negative than the measured ones. This layer's mean shift is negative from the blank and positive from the stack with no layer, so the calculation doesn't show which way it moves a threshold.", "threshold_shift_of_all_cells_V": {"mean": -0.155, "standard_error": 0.06, "cells": 128, "mean_from_the_stack_with_no_layer": 0.11}, "r2SCAN": {"vacuum_step_hafnia_less_silica_eV": -1.828, "slab_gap_eV": 2.795, "highest_filled_state_shares": {"Si": 0.03, "O": 0.94, "Hf": 0.0, "Pa": 0.03, "Nb": 0.0}, "lowest_empty_state_shares": {"Si": 0.0, "O": 0.1, "Hf": 0.01, "Pa": 0.88, "Nb": 0.01}, "threshold_shift_V": -0.147, "largest_force_left_eV_per_angstrom": 0.361, "dopants": {"Nb": {"effective_coordination_number": 5.41, "oxygen_bond_angstrom": 1.967, "share_of_its_oxygens_on_Si": 0.27, "share_of_its_oxygens_on_Hf": 0.27}, "Pa": {"effective_coordination_number": 5.47, "oxygen_bond_angstrom": 2.182, "share_of_its_oxygens_on_Si": 0.29, "share_of_its_oxygens_on_Hf": 0.39}}, "Si_O_Si_bridges": 43, "oxygens_on_one_Si": 10, "O_O_bonds": 0}, "structure_from_the_learned_potentials": {"cell_angstrom": [10.5, 10.5, 30.0], "elements": "Si Si O O O Si O Si Si O O Si O O Si O O O O O O Si O O Si Si Si Si O O O Si O O O O Si O Si O O O O O Si O O O Si O O Si O Si O O Si O O O Si O Si O O O O O Si O Si O O O O Hf O Hf O Hf O O Hf O Hf Hf O O Hf O O O Hf O Hf O Hf O O O Hf O Hf O Hf Hf O Hf O O O O O O O O O O O O Hf O O O O Hf Hf O O Hf O O O Hf Hf Hf O Hf O O Hf O O O O O O Pa O O O O Pa O O O O Pa O O Pa O Nb Pa O O Nb O O O O Pa", "tags": "0110110001000111101101101011110110011101111111001001001110100000110001002121111122221222211212122111112211122121112121212212121212222122211122111111111111111111111111111111", "positions_angstrom": [[5.265, 9.789, 6.339], [7.498, 5.812, 9.365], [8.927, 5.274, 16.733], [4.364, 3.748, 6.744], [8.546, 5.332, 10.506], [1.655, 5.727, 12.415], [2.082, 4.79, 7.395], [4.171, 7.804, 8.352], [0.012, 1.104, 7.066], [5.458, 8.63, 11.886], [4.382, 6.175, 8.072], [0.307, 8.926, 6.074], [2.952, 1.602, 7.549], [4.72, 3.97, 16.091], [9.285, 9.465, 11.16], [8.068, 9.274, 12.221], [7.473, 10.01, 15.179], [5.263, 8.869, 7.717], [9.777, 3.084, 11.086], [9.141, 0.544, 10.733], [6.665, 4.502, 8.865], [5.322, 7.346, 10.967], [1.792, 2.932, 9.282], [0.81, 10.486, 6.178], [8.604, 1.979, 11.235], [8.231, 9.89, 6.311], [1.549, 8.833, 12.691], [5.491, 6.339, 13.715], [2.926, 4.754, 12.178], [5.023, 0.627, 11.86], [0.596, 0.721, 8.564], [5.678, 3.71, 14.811], [9.1, 1.906, 20.459], [3.448, 6.298, 5.703], [4.139, 8.991, 5.413], [6.443, 5.143, 14.395], [3.431, 0.657, 11.563], [7.31, 2.444, 10.396], [2.056, 1.378, 8.882], [2.89, 0.558, 9.998], [9.246, 8.431, 9.889], [0.206, 9.209, 11.876], [6.528, 6.948, 9.977], [0.815, 1.822, 18.569], [9.975, 4.565, 10.449], [3.778, 9.936, 18.998], [1.498, 8.148, 5.283], [10.365, 4.466, 8.871], [8.489, 2.628, 14.255], [6.758, 9.815, 5.653], [2.825, 8.132, 7.494], [6.068, 3.266, 9.78], [8.307, 6.558, 8.164], [2.994, 7.885, 5.886], [4.101, 7.792, 9.964], [4.651, 10.198, 14.591], [3.932, 3.488, 12.145], [8.932, 0.849, 6.703], [1.249, 8.868, 14.295], [9.318, 9.075, 5.385], [3.603, 5.219, 6.964], [0.397, 2.699, 6.956], [4.455, 2.186, 7.351], [5.073, 0.924, 6.514], [4.986, 3.683, 10.906], [0.576, 5.405, 11.245], [5.297, 2.321, 8.75], [10.45, 8.149, 7.493], [1.056, 3.74, 8.064], [5.301, 6.179, 12.112], [9.045, 8.014, 8.322], [8.076, 9.159, 7.744], [2.002, 5.685, 24.657], [8.139, 1.914, 12.812], [8.998, 5.685, 24.653], [9.04, 8.504, 19.4], [2.098, 0.969, 16.217], [3.722, 5.992, 20.564], [6.308, 7.638, 14.276], [7.281, 0.762, 20.592], [8.991, 2.876, 24.713], [1.997, 0.434, 24.663], [0.249, 1.726, 24.291], [0.253, 0.473, 22.707], [8.831, 3.433, 19.095], [9.004, 9.564, 23.193], [9.003, 0.436, 24.665], [0.248, 3.199, 22.905], [3.75, 6.975, 24.289], [7.154, 4.621, 19.058], [3.653, 4.679, 18.926], [5.5, 8.125, 24.716], [7.233, 5.981, 20.6], [5.495, 0.434, 24.649], [1.949, 8.553, 19.395], [7.258, 0.468, 22.707], [2.001, 4.312, 23.186], [8.938, 4.581, 21.008], [2.027, 4.551, 21.027], [1.972, 1.886, 20.857], [5.426, 3.301, 19.411], [5.568, 9.836, 20.925], [8.995, 4.31, 23.187], [7.236, 5.721, 22.707], [0.221, 5.892, 20.558], [3.76, 0.738, 20.58], [5.545, 1.156, 16.864], [5.493, 4.315, 23.19], [2.002, 2.877, 24.714], [7.233, 7.427, 19.125], [2.0, 8.127, 24.715], [9.146, 4.1, 14.205], [2.074, 9.845, 21.026], [3.751, 2.161, 19.042], [7.254, 8.445, 22.904], [0.228, 4.385, 19.129], [5.495, 5.683, 24.668], [8.951, 9.883, 21.092], [3.738, 0.466, 22.702], [0.682, 3.517, 16.117], [5.501, 9.556, 23.186], [5.492, 2.875, 24.714], [1.988, 7.055, 20.829], [3.751, 8.441, 22.896], [9.003, 2.256, 17.484], [3.745, 1.726, 24.283], [2.031, 3.291, 19.394], [3.747, 3.189, 22.888], [5.419, 4.546, 21.01], [7.249, 6.974, 24.291], [0.253, 8.445, 22.894], [0.254, 5.722, 22.702], [7.242, 3.195, 22.894], [0.264, 0.721, 20.575], [0.253, 6.979, 24.285], [2.002, 9.563, 23.188], [3.754, 5.718, 22.705], [5.49, 8.53, 19.284], [10.012, 10.391, 16.668], [5.447, 7.066, 20.821], [7.246, 1.728, 24.285], [9.005, 8.125, 24.717], [3.735, 7.383, 18.959], [4.052, 6.084, 14.395], [8.854, 8.243, 17.292], [1.308, 6.237, 16.359], [9.461, 1.66, 15.075], [7.555, 6.867, 16.164], [4.821, 3.309, 13.503], [2.676, 9.951, 12.351], [5.473, 1.879, 20.898], [1.859, 8.988, 17.393], [3.692, 5.986, 16.486], [2.995, 2.169, 12.013], [2.033, 7.312, 12.306], [0.267, 7.292, 19.009], [5.773, 9.067, 17.298], [4.018, 10.129, 16.561], [7.524, 10.04, 18.987], [3.688, 7.933, 16.139], [0.371, 8.306, 16.14], [7.022, 2.113, 18.993], [0.4, 1.561, 16.623], [7.554, 0.612, 16.895], [5.794, 6.29, 17.013], [9.434, 7.069, 15.001], [10.393, 5.031, 15.398], [9.02, 7.076, 20.858], [6.983, 2.686, 15.017], [0.2, 9.769, 19.268], [0.987, 5.41, 13.853], [6.298, 9.925, 13.243]]}, "structure_after_r2SCAN": {"cell_angstrom": [10.5, 10.5, 30.0], "elements": "Si Si O O O Si O Si Si O O Si O O Si O O O O O O Si O O Si Si Si Si O O O Si O O O O Si O Si O O O O O Si O O O Si O O Si O Si O O Si O O O Si O Si O O O O O Si O Si O O O O Hf O Hf O Hf O O Hf O Hf Hf O O Hf O O O Hf O Hf O Hf O O O Hf O Hf O Hf Hf O Hf O O O O O O O O O O O O Hf O O O O Hf Hf O O Hf O O O Hf Hf Hf O Hf O O Hf O O O O O O Pa O O O O Pa O O O O Pa O O Pa O Nb Pa O O Nb O O O O Pa", "tags": "0110110001000111101101101011110110011101111111001001001110100000110001002121111122221222211212122111112211122121112121212212121212222122211122111111111111111111111111111111", "positions_angstrom": [[5.265, 9.789, 6.339], [7.525, 5.785, 9.352], [8.755, 5.391, 16.663], [4.364, 3.748, 6.744], [8.577, 5.345, 10.514], [1.766, 5.8, 12.304], [2.082, 4.79, 7.395], [4.171, 7.804, 8.352], [0.012, 1.104, 7.066], [5.835, 8.749, 11.629], [4.382, 6.175, 8.072], [0.307, 8.926, 6.074], [2.952, 1.602, 7.549], [5.161, 4.066, 16.394], [9.424, 9.512, 11.078], [8.392, 9.321, 12.316], [7.58, 10.54, 14.82], [5.263, 8.869, 7.717], [9.858, 3.127, 11.089], [9.173, 0.581, 10.661], [6.665, 4.502, 8.865], [5.371, 7.406, 10.919], [1.791, 2.932, 9.282], [0.81, 10.486, 6.178], [8.668, 2.036, 11.105], [8.231, 9.89, 6.311], [1.666, 8.918, 12.5], [5.464, 6.513, 13.763], [3.022, 4.797, 12.137], [5.171, 0.711, 11.614], [0.596, 0.721, 8.564], [5.802, 3.888, 14.93], [8.942, 2.389, 19.891], [3.448, 6.298, 5.703], [4.139, 8.991, 5.413], [6.451, 5.361, 14.471], [3.557, 0.723, 11.507], [7.427, 2.429, 10.18], [2.056, 1.378, 8.882], [2.904, 0.608, 10.008], [9.217, 8.424, 9.885], [0.478, 9.34, 11.497], [6.508, 6.87, 9.944], [0.691, 2.198, 18.16], [10.022, 4.61, 10.439], [3.67, 10.358, 18.546], [1.498, 8.148, 5.283], [10.365, 4.466, 8.871], [8.556, 2.903, 13.978], [6.758, 9.815, 5.653], [2.825, 8.132, 7.494], [6.109, 3.252, 9.758], [8.307, 6.558, 8.164], [2.994, 7.885, 5.886], [4.106, 7.827, 9.971], [4.795, 10.479, 14.225], [4.057, 3.545, 12.23], [8.932, 0.849, 6.703], [1.084, 9.032, 14.026], [9.318, 9.075, 5.385], [3.603, 5.219, 6.964], [0.397, 2.699, 6.956], [4.455, 2.186, 7.351], [5.073, 0.924, 6.514], [5.176, 3.672, 11.031], [0.664, 5.466, 11.167], [5.297, 2.321, 8.75], [10.45, 8.149, 7.493], [1.056, 3.74, 8.064], [5.244, 6.37, 12.172], [9.045, 8.014, 8.322], [8.076, 9.159, 7.744], [1.834, 6.183, 24.165], [8.045, 2.087, 12.639], [8.83, 6.183, 24.162], [8.877, 8.982, 19.055], [2.062, 1.354, 15.731], [3.571, 6.427, 20.086], [6.275, 7.838, 14.27], [7.138, 1.342, 20.139], [8.823, 3.373, 24.221], [1.829, 0.932, 24.171], [0.081, 2.224, 23.799], [0.085, 0.971, 22.216], [8.691, 3.961, 18.37], [8.837, 10.062, 22.702], [8.835, 0.934, 24.173], [0.08, 3.697, 22.413], [3.582, 7.472, 23.797], [6.978, 5.081, 18.536], [3.372, 5.184, 18.363], [5.332, 8.622, 24.224], [7.049, 6.362, 20.117], [5.328, 0.932, 24.158], [1.797, 9.044, 18.979], [7.09, 0.965, 22.215], [1.833, 4.81, 22.694], [8.749, 5.06, 20.486], [1.884, 5.04, 20.547], [1.822, 2.381, 20.427], [5.268, 3.76, 18.581], [5.374, 10.334, 20.508], [8.827, 4.808, 22.696], [7.068, 6.219, 22.215], [0.046, 6.348, 20.082], [3.63, 1.252, 20.091], [5.375, 1.441, 16.465], [5.325, 4.812, 22.698], [1.834, 3.375, 24.222], [7.123, 7.793, 18.616], [1.832, 8.625, 24.223], [9.051, 4.449, 13.949], [1.933, 10.347, 20.544], [3.543, 2.629, 18.528], [7.086, 8.943, 22.412], [0.079, 4.824, 18.702], [5.327, 6.18, 24.176], [8.809, 10.39, 20.632], [3.57, 0.963, 22.21], [0.631, 3.966, 16.018], [5.333, 10.054, 22.694], [5.325, 3.373, 24.222], [1.824, 7.533, 20.348], [3.583, 8.939, 22.404], [8.914, 2.542, 16.952], [3.577, 2.223, 23.791], [1.846, 3.734, 18.929], [3.579, 3.687, 22.397], [5.216, 5.027, 20.399], [7.081, 7.472, 23.799], [0.085, 8.943, 22.402], [0.086, 6.22, 22.21], [7.075, 3.693, 22.403], [0.102, 1.233, 20.083], [0.085, 7.476, 23.793], [1.834, 10.061, 22.696], [3.586, 6.216, 22.213], [5.376, 9.04, 18.881], [9.935, 10.785, 16.274], [5.288, 7.566, 20.319], [7.078, 2.226, 23.793], [8.837, 8.622, 24.225], [3.55, 7.815, 18.452], [4.036, 6.147, 14.446], [8.603, 8.777, 16.915], [1.143, 6.691, 16.116], [9.847, 2.094, 14.5], [7.363, 7.111, 16.236], [4.832, 3.478, 13.686], [2.885, 9.972, 12.315], [5.35, 2.377, 20.262], [1.767, 9.39, 16.962], [3.37, 6.578, 16.404], [3.157, 2.199, 12.096], [2.158, 7.38, 12.224], [0.07, 7.76, 18.527], [5.724, 9.458, 16.88], [3.887, 10.48, 16.08], [7.256, 10.428, 18.682], [3.581, 8.406, 15.611], [0.134, 8.734, 15.882], [6.907, 2.541, 18.361], [0.371, 1.947, 16.177], [7.396, 0.928, 16.62], [5.456, 6.711, 16.832], [9.273, 7.203, 14.98], [10.267, 5.38, 15.147], [8.845, 7.548, 20.439], [7.149, 2.877, 14.913], [0.039, 10.202, 18.833], [1.027, 5.555, 13.729], [6.483, 10.103, 12.99]]}, "run_times": ["melt and quench of 2 cells with the learned potential PET-MAD, 64 runs (172 atoms): 2,257 to 5,533 s each on 4 vCPUs (AMD EPYC, Intel Xeon).", "r²SCAN relaxation, 128 runs (172 atoms): 308 to 2,374 s each on 16 vCPUs (AMD EPYC, Intel Xeon).", "HSE06 single point, 4 runs (172 atoms): 555 to 691 s each on 16 vCPUs (AMD EPYC)."]}